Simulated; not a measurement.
{"formula": "DyAuGe", "space_group": "P6_3mc", "property": "Bader charges", "method": {"name": "r²SCAN, with Bader's analysis of the density", "program": "our DFT code", "known_error": "In our tests on ten compounds of lanthanides with 4f in the core, our DFT code's charge on the lanthanide was 0.03 to 0.08 e higher than VASP's, and no other element's differed by more."}, "notes": ["A Bader charge is not an oxidation state: in a salt it's usually smaller, and in an alloy it also counts how the atoms share the space.", "Our own script averages the atoms' charges, and gives any maximum of the density on a bond between two like atoms of a non-metal or metalloid to those atoms.", "Electrons between the atoms, as in an electride, count as an atom's unless the density has a maximum there.", "The values leave out spin–orbit coupling.", "The remaining notes are on the crystal's structure and ground state.", "Dy is calculated as trivalent, with its 4f electrons held in the core, so their moment and levels are left out. Its PAW file is pslibrary's, regenerated with an added f projector that was set by agreement with VASP.", "The ground state's values with spin–orbit coupling are our DFT code's without it, plus the changes that VASP finds in r²SCAN, since our DFT code can't add it with our PAW files that hold 4f electrons in the core."], "caution": "The crystal's structure or ground state is in some doubt; see the notes after the results.", "structure": {"cell": {"a": 4.423, "c": 7.336}, "sites": [["Dy", "2a", 0, 0, 0], ["Au", "2b", "1/3", "2/3", 0.2115], ["Ge", "2b", "1/3", "2/3", 0.792]], "relaxed_in": "r²SCAN", "starting_structure": "a calculated one from the Materials Project"}, "values": {"mean_charges_e": {"Dy": 1.68, "Au": -1.18, "Ge": -0.49}, "mean_basin_volumes_Å3": {"Dy": 16.4, "Au": 25.2, "Ge": 20.5}}, "ground_state": {"method": "r²SCAN", "program": "our DFT code", "energy_above_hull_meV_per_atom": 0, "magnetic_order_without_4f_moments": "none"}, "notes_on_the_results": {"notes": ["The remaining notes are on the crystal's structure and ground state.", "Learned potentials relaxed some other structures of this formula and put them higher, and DFT didn't calculate them, so one may still be lower."]}, "run_times": {"this_property": ["Our DFT code, r²SCAN single point with Bader charges (6 atoms, 847 k-points): 16 s on 4 vCPUs (AMD EPYC)."]}}